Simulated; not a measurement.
{"material": "amorphous Si₇₈Zn₂₂ oxide", "family": "silicate glasses and oxynitrides", "design": {"base": "Si", "second": "Zn", "second_percent": 22, "third": null, "third_percent": 0, "fourth": null, "fourth_percent": 0, "nitrogen": 0}, "nominal_atomic_percent": {"O": 64.03, "Si": 28.06, "Zn": 7.91}, "method": "One cell of this glass, which learned potentials quenched from the melt and DFT then relaxed. One cell's values scatter about the glass's. Springs kept the hot anions from pairing. So fast a quench leaves more disorder than a real glass has, and the composition may really crystallise or unmix. VASP then calculated the cells in r²SCAN+rVV10 at one k-point, without spin. A cell counts as relaxed if no force is over 0.15 eV/Å. A learned potential proposes how the ions follow a strain or a field, and directions in which it slides are pinned. That can leave one cell's modulus a fifth too high. The moduli are Voigt's averages, an upper bound. Neighbours are counted within 1.32 times the cation's usual distance to its three nearest anions, and their means are over the cations. The mean bond length averages each kind of bond's median. The formation energy is from the elements' crystals and molecules, whose runs had their own cutoff and k-meshes, with no correction. The electrons' responses are plain r²SCAN's. The spectrum is of independent electrons on a finer mesh, with the empty bands raised by HSE06's shift. Tauc's line is fitted where α is 30,000 to 200,000 per cm, and no gap is given where it ends well below the cells' lowest transitions. The index is at 633 nm, from ε∞ in a finite field, with that spectrum's dispersion.", "check_against_measurements": {"summary": "Against measurements on dense films and bulk glasses of oxides and oxynitrides, this method's mean error, and its root-mean-square error in a change, were: density 1% low and 5% (45 cases); Young's modulus 18% low and 21% (29 cases); index 1% high and 3% (34 cases); dielectric constant κ 3% low and 37% (76 cases); Tauc gap 13% low and 23% (31 cases, and 1 with no value). Over amorphous materials of all sorts, they were 1% high and 2% for 50 bond lengths, and 1% high and 13% for 53 coordination numbers. No formation energy or thermal conductivity was compared.", "properties": {"density": {"bar": "met", "least_change_taken_as_resolved": "12%"}, "Young's modulus": {"bar": "missed, with an error in a change of 21% (23% among films), against a bar of 11% and 64% for predicting no change", "least_change_taken_as_resolved": "26%"}, "refractive index": {"bar": "missed, with an error in a change of 4.1% among films, against a bar of 3.5% and 19% for predicting no change", "least_change_taken_as_resolved": "7%"}, "dielectric constant κ": {"bar": "missed, with an error in a change of 37% (45% among films), against a bar of 15% and 90% for predicting no change", "least_change_taken_as_resolved": "57%"}, "Tauc gap": {"bar": "missed, with an error in a change of 23%, against a bar of 9% and 39% for predicting no change", "least_change_taken_as_resolved": "26%"}, "mean bond length": {"bar": "missed, with an error in a change of 2.7% among films, against a bar of 2% and 22% for predicting no change", "least_change_taken_as_resolved": "4%"}, "mean coordination number": {"bar": "missed, with an error in a change of 13% (15% among films), against a bar of 10% and 69% for predicting no change", "least_change_taken_as_resolved": "17%"}}}, "atoms_in_the_cell": {"O": 64, "Si": 28, "Zn": 8}, "density_g_per_cm3": 2.528, "youngs_modulus_gpa": 66.636, "mean_coordination": 3.972, "mean_bond_length_angstrom": 1.697, "formation_energy_ev_per_atom": -2.731, "bulk_modulus_gpa": 42.479, "shear_modulus_gpa": 26.901, "failures": [], "structure_from_the_learned_potential": {"cubic_cell_side_angstrom": 11.578, "positions_angstrom": {"O": [[3.496, 1.076, 3.914], [10.719, 4.023, 7.35], [2.853, 4.966, 1.712], [10.32, 4.405, 4.791], [3.373, 3.591, 11.066], [8.006, 2.111, 11.211], [9.611, 6.136, 11.149], [3.161, 2.037, 6.324], [5.67, 9.459, 6.591], [6.968, 11.553, 0.63], [8.662, 6.635, 8.659], [5.379, 4.86, 5.815], [6.256, 8.438, 4.219], [11.304, 0.155, 3.145], [8.139, 9.727, 5.66], [0.992, 9.602, 4.271], [7.159, 2.236, 2.138], [5.099, 7.235, 2.076], [11.124, 2.879, 9.841], [1.308, 0.436, 5.281], [7.725, 4.871, 6.854], [5.719, 9.746, 1.971], [4.691, 8.176, 9.969], [10.318, 5.312, 2.294], [9.775, 6.386, 6.378], [8.129, 4.411, 9.871], [4.44, 5.509, 9.659], [7.336, 3.928, 4.285], [10.489, 10.898, 5.51], [3.339, 4.601, 4.269], [4.698, 0.632, 1.645], [0.954, 3.857, 0.294], [9.22, 0.703, 1.581], [9.918, 3.715, 0.391], [1.962, 6.697, 3.271], [4.204, 10.419, 8.585], [7.303, 7.414, 6.445], [3.497, 6.871, 5.727], [4.071, 3.029, 8.612], [1.874, 8.547, 1.21], [0.613, 5.247, 9.08], [0.687, 5.797, 5.963], [7.047, 6.818, 10.693], [7.874, 5.37, 1.31], [0.243, 8.187, 10.675], [0.913, 4.171, 3.307], [1.451, 2.938, 8.112], [4.853, 10.521, 11.148], [3.039, 4.615, 6.891], [3.706, 11.104, 6.075], [5.858, 3.391, 10.456], [2.503, 9.591, 10.399], [2.68, 6.982, 11.07], [11.428, 1.578, 0.734], [3.684, 8.967, 3.488], [2.727, 7.301, 8.493], [5.875, 0.392, 7.383], [2.175, 11.483, 1.863], [8.467, 0.505, 6.876], [2.77, 2.424, 1.761], [6.773, 2.498, 6.202], [8.367, 0.357, 4.264], [10.384, 2.646, 2.927], [7.429, 2.13, 8.691]], "Si": [[10.885, 4.14, 3.319], [2.894, 0.75, 5.375], [2.206, 5.126, 3.254], [8.881, 11.171, 5.559], [10.639, 1.217, 2.137], [4.072, 9.695, 10.01], [4.858, 10.733, 7.153], [7.831, 1.268, 1.002], [2.916, 3.102, 7.477], [0.227, 11.018, 4.556], [8.255, 6.01, 10.088], [4.436, 3.907, 9.919], [6.779, 4.091, 5.81], [2.48, 3.653, 0.799], [0.149, 3.769, 8.605], [3.241, 0.962, 2.298], [6.836, 8.781, 5.709], [8.336, 6.365, 7.08], [5.501, 10.998, 0.962], [7.158, 1.347, 7.318], [5.176, 8.638, 3.02], [1.721, 8.414, 11.196], [9.449, 5.156, 0.931], [3.842, 5.329, 5.635], [10.822, 5.159, 6.143], [3.653, 6.934, 9.71], [11.252, 2.944, 11.459], [7.369, 2.995, 10.039]], "Zn": [[7.697, 2.001, 4.057], [1.998, 9.817, 2.6], [7.168, 4.098, 2.42], [2.372, 8.023, 4.669], [6.33, 6.894, 0.743], [1.751, 6.269, 7.385], [3.093, 7.094, 1.629], [11.4, 6.524, 10.132]]}}, "structure_relaxed_by_dft": {"cubic_cell_side_angstrom": 11.53, "positions_angstrom": {"O": [[3.474, 1.029, 3.919], [10.637, 3.954, 7.36], [2.815, 4.988, 1.746], [10.249, 4.296, 4.816], [3.428, 3.549, 11.113], [8.061, 2.055, 11.091], [9.558, 6.123, 11.123], [3.207, 2.017, 6.322], [5.645, 9.396, 6.563], [6.948, 11.504, 0.592], [8.696, 6.614, 8.61], [5.4, 4.901, 5.649], [6.188, 8.349, 4.191], [11.297, 0.149, 3.159], [8.066, 9.722, 5.536], [1.013, 9.574, 4.288], [7.247, 2.235, 2.079], [5.03, 7.225, 2.001], [11.104, 2.831, 9.822], [1.289, 0.465, 5.316], [7.702, 4.863, 6.812], [5.687, 9.75, 1.998], [4.647, 8.135, 10.025], [10.166, 5.275, 2.337], [9.795, 6.34, 6.338], [8.164, 4.382, 9.794], [4.403, 5.48, 9.681], [7.411, 3.964, 4.22], [10.45, 10.838, 5.529], [3.245, 4.568, 4.289], [4.713, 0.706, 1.655], [0.968, 3.88, 0.285], [9.235, 0.622, 1.51], [9.884, 3.702, 0.41], [1.851, 6.679, 3.307], [4.2, 10.343, 8.573], [7.33, 7.403, 6.402], [3.445, 6.853, 5.715], [4.077, 2.981, 8.647], [1.722, 8.506, 1.216], [0.61, 5.213, 9.045], [0.734, 5.619, 5.951], [6.992, 6.774, 10.572], [7.761, 5.327, 1.24], [0.178, 8.183, 10.555], [0.843, 4.122, 3.255], [1.471, 2.928, 8.066], [4.79, 10.51, 11.143], [3.145, 4.595, 6.914], [3.646, 11.004, 6.074], [5.899, 3.408, 10.458], [2.462, 9.566, 10.388], [2.594, 6.957, 11.036], [11.438, 1.604, 0.788], [3.625, 8.908, 3.433], [2.729, 7.277, 8.457], [5.809, 0.399, 7.313], [2.208, 11.442, 1.797], [8.397, 0.515, 6.811], [2.735, 2.454, 1.843], [6.706, 2.523, 6.14], [8.436, 0.413, 4.195], [10.233, 2.591, 2.942], [7.359, 2.136, 8.613]], "Si": [[10.769, 4.095, 3.321], [2.885, 0.734, 5.387], [2.119, 5.111, 3.278], [8.846, 11.145, 5.504], [10.608, 1.174, 2.134], [4.035, 9.661, 10.013], [4.827, 10.661, 7.13], [7.859, 1.239, 0.942], [2.957, 3.08, 7.479], [0.235, 10.978, 4.588], [8.24, 5.984, 10.025], [4.454, 3.878, 9.939], [6.784, 4.096, 5.725], [2.473, 3.661, 0.843], [0.158, 3.724, 8.584], [3.241, 0.979, 2.3], [6.802, 8.738, 5.655], [8.349, 6.343, 7.036], [5.482, 10.993, 0.979], [7.086, 1.366, 7.235], [5.13, 8.594, 2.982], [1.634, 8.392, 11.145], [9.353, 5.131, 0.933], [3.841, 5.319, 5.604], [10.787, 5.064, 6.143], [3.609, 6.902, 9.707], [11.226, 2.944, 11.433], [7.385, 2.977, 9.97]], "Zn": [[8.057, 2.142, 3.931], [1.961, 9.804, 2.568], [7.017, 4.074, 2.367], [2.322, 8.027, 4.673], [6.248, 6.864, 0.661], [1.784, 6.22, 7.339], [2.996, 7.089, 1.652], [11.31, 6.498, 10.052]]}}, "run_times": ["melt and quench on the learned potential PET-MAD-S 1.6 (with VASP's single points, to correct its pressure), 6 runs (100 atoms): 5,535 to 5,880 s each on 4 vCPUs (AMD EPYC).", "r²SCAN+rVV10 relaxation in VASP, 6 runs (100 atoms): 511 to 3,012 s each on 16 vCPUs (AMD EPYC).", "r²SCAN response to a field in VASP, 4 runs (100 atoms): 1,295 to 1,739 s each on 16 vCPUs (AMD EPYC).", "r²SCAN response to a field in VASP (again, by damped steps, as the Born charges had missed their sum rule), 3 runs (100 atoms): 1,058 to 1,647 s each on 16 vCPUs (AMD EPYC, Intel Xeon).", "r²SCAN+rVV10 force constants in VASP, 4 runs (100 atoms): 1,351 to 2,055 s each on 16 vCPUs (AMD EPYC, Intel Xeon).", "r²SCAN+rVV10 elastic constants in VASP, 6 runs (100 atoms): 1,616 to 2,989 s each on 16 vCPUs (AMD EPYC).", "HSE06 levels in VASP, 4 runs (100 atoms): 176 to 262 s each on 16 vCPUs (AMD EPYC, Intel Xeon).", "r²SCAN optical spectrum in VASP, 4 runs (100 atoms): 420 to 949 s each on 16 vCPUs (AMD EPYC, Intel Xeon)."]}